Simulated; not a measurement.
{"material": "Fe₃Si on 4H-SiC(0001)", "family": "contacts to silicon carbide", "design": {"semiconductor": "4H-SiC", "face": "(0001)", "contact": "Fe3Si"}, "name": "Fe₃Si on 4H-SiC(0001)", "semiconductor": "4H-SiC", "semiconductor_face": "(0001)", "contact": "Fe3Si", "contact_structure": "D0₃", "contact_space_group": "Fm-3m", "spin": "parallel moments", "terminating_element": null, "segregated_element": null, "method": "Periodic cells of alternating semiconductor and contact, each with two interfaces and its own orientation of the contact, which takes the strain. The learned potential PET-MAD chose each cell's endings and arrangement. Our DFT code then relaxed all but the semiconductor's middle in r²SCAN (PAW, 480 eV). A barrier joins r²SCAN's Fermi level to the bulk's HSE06 band edges through the electrostatic potential in that middle, with spin–orbit coupling in the valence edge. It is the named face's, and the interface energy is the mean of that face's and the opposite one's. The interface energy is against the bulk semiconductor and the strained contact, whose strain energy is the learned potential's, at the chemical potentials given, which are in the middle of any range that is left free, and against the pure element for any added atoms. That with no reservoir has each cell at the potentials that favour it least, of those that the two crystals allow. A relaxation has settled once its forces are under 0.12 eV/Å and the next step promises under 0.03 eV, or once they are under 0.35 eV/Å and two steps have gained under 0.03 eV.", "check_against_measurements": {"summary": "This method failed its comparison with measurements on such contacts. Against 8 published barriers of cleanly laid or reacted contacts on bare 6H-SiC, it was 0.39 eV off (root mean square), and 0.18 eV too high on average. Seven more, on oxygen-covered 3C-SiC, were 0.71 eV too low. Over all 15, the difference between two contacts was 0.51 eV off, which is worse than the 0.41 eV of predicting none, and had the right sign in only 12 of 23 pairs that differ by 0.2 eV or more. Most compounds, and interface energies, are unchecked. The calculated gaps are 0.11 to 0.14 eV under the measured ones in Hara's thesis (Kyoto University). So these values are this method's, and aren't known to be a real contact's.", "properties": {}}, "notes": ["with one cell, the barrier is that of the arrangement found, and another search could give a different one", "on this polar face the barrier is rough, as the potential's slope in the semiconductor's middle is followed in a straight line to the face", "every interface is clean and at 0 K; the search lets the outer 3 to 4 Å of each crystal mix, which for a reactive metal can take up most or all of the contact, as that may be only 11 Å thick", "the search is short and can miss the lowest arrangement, and the barriers have no image lowering or band bending", "the k-mesh is shifted to leave out the zone's centre, so states at a band's very edge aren't sampled; a negative barrier means that the Fermi level lies in the band, and its size is rough", "VASP supplied the band edges' small steps from the k-mesh to the true extrema, and the spin–orbit shift", "the learned potential has no spin; in r²SCAN the moments were set parallel and no other order was tried, though the real crystal may be antiferromagnetic or nonmagnetic", "the search could add or remove outer atoms, so the element that meets the contact needn't be the one that usually ends this face"], "caution": "Some of these results are doubtful; see the notes after them.", "electron_barrier_eV": 1.15, "hole_barrier_eV": 1.98, "hse06_band_gap_eV": 3.14, "interface_energy_J_per_m2": 2.61, "interface_energy_with_no_reservoir_J_per_m2": 2.94, "values_are": "means over the cells", "cells_without_a_result": 0, "barrier_standard_error_eV": 0.27, "barrier_standard_error_is": "from the 0.27 eV by which such a contact's cells usually scatter", "chemical_potentials_against_the_elements_eV": {"Si": -0.36, "C": -0.36, "Fe": -0.15}, "cells": [{"contact_face": "(111)", "contact_strains_percent": [2.4, 2.4], "area_angstrom2": 57.4, "formula": "C63Fe52Si87", "electron_barrier_eV": 1.15, "hole_barrier_eV": 1.98, "interface_energy_J_per_m2": 2.61, "rough_electron_barrier_at_the_opposite_face_eV": 1.06, "k_mesh": [4, 4, 1], "largest_force_eV_per_angstrom": 0.947, "relaxation_settled": false, "thickest_mixed_layer_angstrom": 0.7, "contact_atoms": 68, "contact_atoms_over_3.6_angstrom_from_the_semiconductors": 38, "structure_from_the_learned_potential": {"lattice_angstrom": [[-1.538, 7.991, 0.0], [-6.152, -5.327, 0.0], [-0.074, 4.405, 37.347]], "species": ["Fe", "Fe", "Fe", "Fe", "Si", "Si", "Si", "Si", "Fe", "Fe", "Fe", "Fe", "Fe", "Fe", "Fe", "Fe", "Fe", "Fe", "Fe", "Fe", "Si", "Si", "Si", "Si", "Si", "Si", "Si", "C", "C", "C", "C", "C", "C", "C", "Si", "Si", "Si", "Si", "Si", "Si", "Si", "C", "C", "C", "C", "C", "C", "C", "Si", "Si", "Si", "Si", "Si", "Si", "Si", "C", "C", "C", "C", "C", "C", "C", "Si", "Si", "Si", "Si", "Si", "Si", "Si", "C", "C", "C", "C", "C", "C", "C", "Si", "Si", "Si", "Si", "Si", "Si", "Si", "C", "C", "C", "C", "C", "C", "C", "Si", "Si", "Si", "Si", "Si", "Si", "Si", "C", "C", "C", "C", "C", "C", "C", "Si", "Si", "Si", "Si", "Si", "Si", "Si", "C", "C", "C", "C", "C", "C", "C", "Si", "Si", "Si", "Si", "Si", "Si", "Si", "C", "C", "C", "C", "C", "C", "C", "Si", "Si", "Si", "Si", "Si", "Si", "Si", "C", "C", "C", "C", "C", "C", "C", "Si", "Si", "Si", "Si", "Si", "Si", "Si", "Fe", "Fe", "Fe", "Fe", "Si", "Si", "Si", "Si", "Si", "Fe", "Fe", "Fe", "Fe", "Fe", "Fe", "Fe", "Fe", "Fe", "Fe", "Fe", "Fe", "Si", "Si", "Si", "Si", "Fe", "Fe", "Fe", "Fe", "Fe", "Fe", "Fe", "Fe", "Fe", "Fe", "Fe", "Fe", "Si", "Si", "Si", "Si", "Fe", "Fe", "Fe", "Fe", "Fe", "Fe", "Fe", "Fe"], "cartesian_positions_angstrom": [[-5.286, -1.381, -16.269], [-6.246, 2.601, -16.229], [-2.307, 1.439, -16.275], [-3.08, 5.331, -16.049], [-6.154, -3.546, -15.559], [-2.806, -0.649, -15.517], [-4.156, 3.22, -15.548], [-6.859, 0.108, -15.546], [-3.869, -2.68, -14.847], [-1.936, 7.358, -14.851], [-1.888, 3.322, -14.853], [-4.457, -0.507, -13.909], [-5.909, 1.448, -13.915], [-3.481, 1.726, -13.917], [-6.417, 3.622, -13.731], [-1.354, 1.08, -13.732], [-6.08, -2.034, -13.732], [-3.812, 4.121, -13.505], [-1.662, 5.297, -13.5], [-2.216, -1.428, -13.491], [-4.229, -2.578, -12.424], [-1.664, 7.62, -12.426], [-1.798, 2.955, -12.425], [-6.023, -0.18, -12.265], [-4.838, 2.642, -12.271], [-2.986, 0.202, -12.265], [-3.074, 5.319, -11.886], [-4.549, -2.652, -10.484], [-1.562, 7.924, -10.485], [-1.583, 2.712, -10.485], [-6.119, -0.04, -10.382], [-4.665, 2.65, -10.386], [-3.064, 0.048, -10.381], [-3.077, 5.324, -10.128], [-6.152, -3.555, -9.944], [-6.18, 1.745, -9.776], [-3.088, 1.813, -9.776], [-4.577, -0.899, -9.774], [-1.502, 4.416, -9.699], [-4.652, 4.415, -9.702], [-1.541, -0.848, -9.702], [-6.152, -3.554, -7.975], [-4.598, -0.895, -7.888], [-3.079, 1.791, -7.889], [-6.167, 1.763, -7.889], [-4.634, 4.428, -7.84], [-1.52, 4.425, -7.838], [-1.538, -0.867, -7.84], [-1.532, 0.911, -7.254], [-6.132, -1.796, -7.254], [-6.176, 3.543, -7.254], [-4.615, 0.887, -7.253], [-3.079, 3.55, -7.223], [-1.538, 6.211, -7.223], [-3.075, -1.776, -7.222], [-1.535, 0.899, -5.358], [-3.078, 3.552, -5.342], [-6.143, -1.785, -5.358], [-1.537, 6.212, -5.342], [-3.073, -1.775, -5.341], [-4.614, 0.887, -5.359], [-6.162, 3.548, -5.358], [-6.151, -3.552, -4.72], [-1.534, 4.434, -4.722], [-4.613, -0.889, -4.723], [-6.152, 1.774, -4.722], [-1.535, -0.883, -4.723], [-3.076, 1.775, -4.722], [-4.62, 4.437, -4.722], [-6.152, -3.552, -2.836], [-1.538, 4.44, -2.836], [-4.614, -0.888, -2.836], [-6.152, 1.776, -2.836], [-1.538, -0.888, -2.836], [-3.076, 1.776, -2.836], [-4.614, 4.44, -2.836], [-4.614, -2.664, -2.205], [-6.152, 0.0, -2.205], [-3.076, 0.0, -2.205], [-4.614, 2.664, -2.205], [0.0, 0.0, -2.205], [-1.538, 2.664, -2.205], [-3.076, 5.327, -2.205], [-4.614, -2.664, -0.312], [-6.152, 0.0, -0.312], [-3.076, 0.0, -0.312], [-4.614, 2.664, -0.312], [0.0, 0.0, -0.312], [-1.538, 2.664, -0.312], [-3.076, 5.327, -0.312], [-6.152, -3.552, 0.312], [-1.538, 4.44, 0.312], [-4.614, -0.888, 0.312], [-6.152, 1.776, 0.312], [-1.538, -0.888, 0.312], [-3.076, 1.776, 0.312], [-4.614, 4.44, 0.312], [-6.152, -3.552, 2.199], [-1.538, 4.44, 2.199], [-4.614, -0.888, 2.199], [-6.152, 1.776, 2.199], [-1.538, -0.888, 2.199], [-3.076, 1.776, 2.199], [-4.614, 4.44, 2.199], [-1.538, 0.888, 2.83], [-3.076, 3.552, 2.83], [-6.152, -1.776, 2.83], [-1.538, 6.215, 2.83], [-3.076, -1.776, 2.83], [-4.614, 0.888, 2.83], [-6.152, 3.552, 2.83], [-1.539, 0.889, 4.731], [-3.076, 3.558, 4.729], [-6.157, -1.771, 4.724], [-1.533, 6.214, 4.732], [-3.078, -1.78, 4.723], [-4.605, 0.889, 4.727], [-6.151, 3.552, 4.734], [-6.154, -3.542, 5.344], [-1.542, 4.439, 5.36], [-4.616, -0.89, 5.34], [-6.14, 1.773, 5.348], [-1.541, -0.896, 5.338], [-3.073, 1.788, 5.353], [-4.612, 4.439, 5.356], [-1.549, -0.9, 7.223], [-6.152, -3.534, 7.229], [-4.618, -0.894, 7.224], [-6.136, 1.767, 7.246], [-4.608, 4.441, 7.26], [-3.073, 1.802, 7.254], [-1.545, 4.433, 7.267], [-0.005, 0.009, 7.792], [-3.089, 0.016, 7.819], [-6.149, -0.026, 7.872], [-4.607, -2.663, 7.878], [-4.613, 2.68, 7.902], [-3.076, 5.322, 7.908], [-1.526, 2.662, 7.922], [-1.544, 7.992, 9.638], [-3.09, 0.04, 9.683], [-4.592, -2.66, 9.765], [-6.131, -0.055, 9.778], [-3.078, 5.302, 9.81], [-1.512, 2.677, 9.812], [-4.604, 2.688, 9.827], [-6.21, 1.738, 10.236], [-1.551, -0.817, 10.244], [-4.526, -0.902, 10.43], [-3.074, 1.762, 10.407], [-6.036, -3.636, 10.45], [-1.501, 4.442, 10.517], [-4.656, 4.502, 10.563], [-1.475, 2.356, 11.909], [-2.985, 5.778, 11.918], [-5.174, 2.573, 11.972], [-3.551, -1.051, 12.616], [-5.251, 0.402, 12.586], [-7.308, 1.536, 12.685], [-1.647, 0.221, 12.737], [-3.117, 3.574, 12.81], [-5.564, -2.075, 12.92], [-5.608, -4.234, 12.839], [-4.949, 4.756, 13.229], [-1.112, 4.631, 13.33], [-3.516, 1.429, 13.572], [-2.991, 6.133, 14.241], [-5.675, 2.644, 14.277], [-1.236, 1.977, 14.316], [-4.938, -0.556, 14.604], [-5.094, -3.203, 15.021], [-6.74, 0.964, 14.976], [-2.444, -0.15, 15.02], [-3.158, 3.586, 15.075], [-4.061, 1.442, 15.809], [-0.824, 3.874, 15.711], [-3.004, -2.644, 15.826], [-0.177, 0.212, 15.748], [-4.599, -1.023, 16.676], [-1.776, 1.807, 16.666], [-5.417, 3.19, 16.598], [-2.309, 5.7, 16.586], [-5.52, -3.137, 17.23], [-2.359, -0.522, 17.226], [-6.141, 0.78, 17.088], [-3.176, 3.574, 17.384], [-3.945, 1.258, 18.107], [-0.791, 3.978, 18.06], [-3.163, -2.685, 18.161], [-0.064, -0.039, 18.056], [-4.671, -0.929, 18.896], [-1.6, 1.734, 18.953], [-5.469, 3.072, 18.828], [-2.402, 5.738, 18.821], [-5.455, -3.129, 19.58], [-2.36, -0.482, 19.574], [-6.239, 0.85, 19.524], [-3.165, 3.499, 19.611], [-0.013, -0.008, 20.389], [-3.148, -2.701, 21.399], [-0.896, 3.988, 20.378], [-3.928, 1.223, 20.402]]}, "structure_relaxed_in_r2scan": {"lattice_angstrom": [[-1.538, 7.991, 0.0], [-6.152, -5.327, 0.0], [-0.073, 4.398, 37.947]], "species": ["Fe", "Fe", "Fe", "Fe", "Si", "Si", "Si", "Si", "Fe", "Fe", "Fe", "Fe", "Fe", "Fe", "Fe", "Fe", "Fe", "Fe", "Fe", "Fe", "Si", "Si", "Si", "Si", "Si", "Si", "Si", "C", "C", "C", "C", "C", "C", "C", "Si", "Si", "Si", "Si", "Si", "Si", "Si", "C", "C", "C", "C", "C", "C", "C", "Si", "Si", "Si", "Si", "Si", "Si", "Si", "C", "C", "C", "C", "C", "C", "C", "Si", "Si", "Si", "Si", "Si", "Si", "Si", "C", "C", "C", "C", "C", "C", "C", "Si", "Si", "Si", "Si", "Si", "Si", "Si", "C", "C", "C", "C", "C", "C", "C", "Si", "Si", "Si", "Si", "Si", "Si", "Si", "C", "C", "C", "C", "C", "C", "C", "Si", "Si", "Si", "Si", "Si", "Si", "Si", "C", "C", "C", "C", "C", "C", "C", "Si", "Si", "Si", "Si", "Si", "Si", "Si", "C", "C", "C", "C", "C", "C", "C", "Si", "Si", "Si", "Si", "Si", "Si", "Si", "C", "C", "C", "C", "C", "C", "C", "Si", "Si", "Si", "Si", "Si", "Si", "Si", "Fe", "Fe", "Fe", "Fe", "Si", "Si", "Si", "Si", "Si", "Fe", "Fe", "Fe", "Fe", "Fe", "Fe", "Fe", "Fe", "Fe", "Fe", "Fe", "Fe", "Si", "Si", "Si", "Si", "Fe", "Fe", "Fe", "Fe", "Fe", "Fe", "Fe", "Fe", "Fe", "Fe", "Fe", "Fe", "Si", "Si", "Si", "Si", "Fe", "Fe", "Fe", "Fe", "Fe", "Fe", "Fe", "Fe"], "cartesian_positions_angstrom": [[-5.292, -1.401, -16.39], [-6.257, 2.63, -16.337], [-2.298, 1.443, -16.399], [-3.075, 5.327, -16.151], [-6.156, -3.549, -15.717], [-2.84, -0.66, -15.673], [-4.143, 3.195, -15.68], [-6.847, 0.142, -15.683], [-3.869, -2.711, -14.974], [-1.967, 7.37, -14.969], [-1.858, 3.336, -14.985], [-4.502, -0.479, -13.913], [-5.871, 1.473, -13.906], [-3.484, 1.682, -13.92], [-6.492, 3.656, -13.731], [-1.282, 1.134, -13.729], [-6.069, -2.125, -13.731], [-3.847, 4.1, -13.576], [-1.624, 5.271, -13.576], [-2.221, -1.386, -13.571], [-4.15, -2.55, -12.444], [-1.678, 7.542, -12.442], [-1.863, 3.004, -12.445], [-6.04, -0.173, -12.218], [-4.815, 2.652, -12.223], [-2.987, 0.186, -12.222], [-3.073, 5.326, -11.944], [-4.542, -2.669, -10.498], [-1.571, 7.91, -10.495], [-1.577, 2.735, -10.499], [-6.107, -0.044, -10.353], [-4.67, 2.645, -10.356], [-3.07, 0.063, -10.353], [-3.073, 5.329, -10.169], [-6.158, -3.561, -9.963], [-6.193, 1.742, -9.768], [-3.075, 1.834, -9.772], [-4.566, -0.92, -9.772], [-1.51, 4.43, -9.702], [-4.635, 4.421, -9.711], [-1.549, -0.856, -9.71], [-6.147, -3.557, -7.974], [-4.593, -0.888, -7.887], [-3.087, 1.79, -7.887], [-6.168, 1.763, -7.881], [-4.628, 4.43, -7.843], [-1.515, 4.428, -7.833], [-1.543, -0.863, -7.842], [-1.536, 0.916, -7.259], [-6.126, -1.796, -7.258], [-6.169, 3.544, -7.253], [-4.617, 0.889, -7.24], [-3.075, 3.551, -7.228], [-1.545, 6.214, -7.227], [-3.075, -1.777, -7.224], [-1.531, 0.901, -5.358], [-3.078, 3.552, -5.343], [-6.149, -1.786, -5.358], [-1.538, 6.21, -5.342], [-3.07, -1.771, -5.338], [-4.617, 0.887, -5.343], [-6.161, 3.551, -5.352], [-6.15, -3.552, -4.719], [-1.536, 4.434, -4.723], [-4.615, -0.892, -4.725], [-6.157, 1.776, -4.723], [-1.532, -0.88, -4.724], [-3.074, 1.776, -4.725], [-4.617, 4.441, -4.724], [-6.152, -3.552, -2.836], [-1.538, 4.44, -2.836], [-4.614, -0.888, -2.836], [-6.152, 1.776, -2.836], [-1.538, -0.888, -2.836], [-3.076, 1.776, -2.836], [-4.614, 4.44, -2.836], [-4.614, -2.664, -2.205], [-6.152, 0.0, -2.205], [-3.076, 0.0, -2.205], [-4.614, 2.664, -2.205], [0.0, 0.0, -2.205], [-1.538, 2.664, -2.205], [-3.076, 5.327, -2.205], [-4.614, -2.664, -0.312], [-6.152, 0.0, -0.312], [-3.076, 0.0, -0.312], [-4.614, 2.664, -0.312], [0.0, 0.0, -0.312], [-1.538, 2.664, -0.312], [-3.076, 5.327, -0.312], [-6.152, -3.552, 0.312], [-1.538, 4.44, 0.312], [-4.614, -0.888, 0.312], [-6.152, 1.776, 0.312], [-1.538, -0.888, 0.312], [-3.076, 1.776, 0.312], [-4.614, 4.44, 0.312], [-6.152, -3.552, 2.199], [-1.538, 4.44, 2.199], [-4.614, -0.888, 2.199], [-6.152, 1.776, 2.199], [-1.538, -0.888, 2.199], [-3.076, 1.776, 2.199], [-4.614, 4.44, 2.199], [-1.538, 0.888, 2.83], [-3.076, 3.552, 2.83], [-6.152, -1.776, 2.83], [-1.538, 6.215, 2.83], [-3.076, -1.776, 2.83], [-4.614, 0.888, 2.83], [-6.152, 3.552, 2.83], [-1.542, 0.894, 4.726], [-3.071, 3.555, 4.724], [-6.165, -1.782, 4.72], [-1.536, 6.215, 4.728], [-3.076, -1.771, 4.723], [-4.607, 0.887, 4.724], [-6.144, 3.544, 4.73], [-6.149, -3.553, 5.346], [-1.541, 4.441, 5.363], [-4.625, -0.894, 5.336], [-6.142, 1.768, 5.355], [-1.537, -0.889, 5.345], [-3.078, 1.787, 5.357], [-4.607, 4.442, 5.35], [-1.543, -0.893, 7.228], [-6.142, -3.543, 7.225], [-4.619, -0.892, 7.215], [-6.13, 1.757, 7.248], [-4.605, 4.444, 7.25], [-3.083, 1.796, 7.253], [-1.556, 4.426, 7.263], [0.006, 0.002, 7.798], [-3.089, 0.01, 7.822], [-6.158, -0.033, 7.866], [-4.602, -2.661, 7.87], [-4.618, 2.684, 7.904], [-3.077, 5.329, 7.908], [-1.524, 2.651, 7.896], [-1.537, 7.991, 9.646], [-3.089, 0.034, 9.684], [-4.598, -2.662, 9.748], [-6.137, -0.045, 9.767], [-3.064, 5.317, 9.824], [-1.503, 2.657, 9.78], [-4.605, 2.685, 9.84], [-6.216, 1.737, 10.278], [-1.547, -0.801, 10.283], [-4.55, -0.905, 10.408], [-3.057, 1.757, 10.401], [-6.057, -3.619, 10.41], [-1.492, 4.413, 10.486], [-4.654, 4.509, 10.558], [-1.458, 2.37, 11.901], [-2.977, 5.755, 11.959], [-5.14, 2.57, 12.02], [-3.51, -1.06, 12.585], [-5.225, 0.378, 12.642], [-7.244, 1.499, 12.767], [-1.592, 0.182, 12.787], [-3.092, 3.585, 12.852], [-5.569, -2.09, 12.887], [-5.593, -4.264, 12.892], [-4.992, 4.793, 13.352], [-1.08, 4.611, 13.364], [-3.453, 1.411, 13.59], [-2.913, 5.966, 14.338], [-5.507, 2.675, 14.414], [-1.287, 2.07, 14.372], [-4.863, -0.659, 14.674], [-5.176, -3.154, 15.168], [-6.652, 0.859, 15.131], [-2.488, -0.213, 15.139], [-3.127, 3.584, 15.201], [-4.076, 1.37, 15.977], [-0.759, 3.931, 15.944], [-3.077, -2.612, 16.017], [-0.173, 0.134, 15.856], [-4.601, -0.989, 16.887], [-1.697, 1.8, 16.756], [-5.481, 3.146, 16.716], [-2.358, 5.725, 16.724], [-5.491, -3.141, 17.58], [-2.332, -0.51, 17.569], [-6.176, 0.818, 17.507], [-3.226, 3.576, 17.589], [-3.882, 1.275, 18.293], [-0.865, 3.96, 18.292], [-3.178, -2.678, 18.537], [-0.057, -0.052, 18.238], [-4.721, -0.895, 19.223], [-1.591, 1.73, 19.193], [-5.472, 3.03, 19.114], [-2.335, 5.724, 19.134], [-5.402, -3.103, 19.959], [-2.358, -0.557, 19.959], [-6.211, 0.854, 19.915], [-3.217, 3.523, 19.965], [-0.022, 0.0, 20.605], [-3.155, -2.712, 21.757], [-0.9, 3.975, 20.633], [-3.904, 1.225, 20.638]]}}], "notes_on_the_results": {"notes": ["the relaxation of cell 1 stopped before it had settled, so those values aren't a fully relaxed interface's", "the search could add or remove atoms at the chemical potentials given, as if from a reservoir, and the interface energy includes what that gained; had the two crystals been their only source, with pure elements left over, the same cells would give 2.94 J/m², or less if those elements reacted in turn"]}, "run_times": ["structure search with the learned potential PET-MAD (202 atoms): 747 s on 16 vCPUs (Intel Xeon).", "r²SCAN relaxation in our DFT code (202 atoms): 4,983 s on 16 vCPUs (Intel Xeon).", "r²SCAN single point in our DFT code (202 atoms): 7,550 s on 16 vCPUs (Intel Xeon)."]}